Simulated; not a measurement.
{"formula": "C5H6O7U", "space_group": "P2_1", "property": "band gap", "method": {"name": "HSE06, without phonons or spin–orbit coupling, but for the values that name the coupling", "program": "dft", "known_error": ""}, "notes": ["HSE06's band edges were sought on its k-mesh, at points where the ground state's bands lie at or near their edges, and where its own levels pointed to a narrower gap. So a place that symmetry doesn't fix is usually taken from those bands, and is only rough.", "The change that spin–orbit coupling makes to the gap is from HSE06 made self-consistent with it.", "HSE06's band edges weren't searched for again with the coupling, so its gap with that may really be narrower.", "Coordinates of k are in the reciprocal axes of the conventional cell."], "caution": "The crystal's structure or ground state is in some doubt; see the notes after the results.", "values": {"band_gap_eV": 4.52, "gap_type": "direct", "valence_top_at": "near k = (0, 0.25, 0.5)", "conduction_bottom_at": "near k = (0, 0.25, 0.5)", "least_direct_gap_eV": 4.52, "band_gap_with_spin_orbit_eV": 4.28, "least_direct_gap_with_spin_orbit_eV": 4.28}, "structure": {"cell": {"a": 8.222, "b": 9.583, "c": 10.515, "beta": 104.55}, "sites": [["U", "2a", 0.2144, 0.0038, 0.1254], ["U", "2a", 0.2382, 0.7545, 0.5891], ["H", "2a", 0.0706, 0.4316, 0.5112], ["H", "2a", 0.0867, 0.3303, 0.0049], ["H", "2a", 0.0126, 0.2632, 0.7307], ["H", "2a", 0.1268, 0.4181, 0.2311], ["H", "2a", 0.1628, 0.3982, 0.754], ["H", "2a", 0.2268, 0.2273, 0.8101], ["H", "2a", 0.3386, 0.5801, 0.9262], ["H", "2a", 0.3011, 0.5318, 0.28], ["H", "2a", 0.377, 0.2715, 0.5014], ["H", "2a", 0.4174, 0.4238, 1.0096], ["H", "2a", 0.4403, 0.2044, 0.6639], ["H", "2a", 0.4596, 0.5865, 0.0913], ["C", "2a", 0.1269, 0.1025, 0.5677], ["C", "2a", 0.1279, 0.6565, 0.0651], ["C", "2a", 0.1427, 0.2872, 0.7323], ["C", "2a", 0.1773, 0.2539, 0.5995], ["C", "2a", 0.2068, 0.5117, 0.0692], ["C", "2a", 0.2446, 0.4515, 0.2092], ["C", "2a", 0.3658, 0.5265, 0.0206], ["C", "2a", 0.3615, 0.2813, 0.6009], ["C", "2a", 0.3606, 0.3258, 0.2278], ["C", "2a", 0.4162, 0.4261, 0.6518], ["O", "2a", 0.0132, 0.1736, 0.016], ["O", "2a", 0.0222, 0.5864, 0.5018], ["O", "2a", 0.0652, 0.3285, 0.4958], ["O", "2a", 0.0837, 0.4301, 0.9791], ["O", "2a", 0.1627, 0.0352, 0.2766], ["O", "2a", 0.209, 0.7272, 0.7483], ["O", "2a", 0.2047, 0.7516, 0.1367], ["O", "2a", 0.2225, 0.0041, 0.6142], ["O", "2a", 0.269, 0.7784, 0.4299], ["O", "2a", 0.2611, 0.9803, 0.9714], ["O", "2a", 0.3308, 0.2291, 0.1439], ["O", "2a", 0.354, 0.5299, 0.5826], ["O", "2a", 0.4822, 0.9381, 0.237], ["O", "2a", 0.4824, 0.3233, 0.3281]], "relaxed_in": "r²SCAN+rVV10", "starting_structure": "a measured one from the Crystallography Open Database"}, "ground_state": {"method": "r²SCAN+rVV10", "program": "dft", "energy_above_hull_meV_per_atom": 131, "band_gap_eV": 2.75, "band_gap_with_spin_orbit_eV": 2.42, "magnetic_order": "none"}, "notes_on_the_results": {"notes": ["The conduction bands are as low at the zone-boundary point k = (0.5, 0, −0.5), to within 0.01 eV.", "A uranyl group also absorbs light from about 2.5 eV (Skrodzki et al., 2018, Sci. Rep. 8, 11629), by an excitation within the group, which a band gap leaves out.", "The remaining notes are on the crystal's structure and ground state.", "The ground state's band edges weren't searched for again with spin–orbit coupling, so its gap with that may be too wide."]}, "run_times": {"this_property": ["HSE06 single point with band energies, 2 runs (76 atoms): 4.5 min (6 k-points, bands at 4 k-points) and 8.5 min (12 k-points, bands at 6 k-points) on 32 vCPUs (AMD EPYC).", "HSE06+SOC single point with band energies (76 atoms, 6 k-points, bands at 4 k-points): 31 min on 32 vCPUs (Intel Xeon).", "Together these used 23 vCPU-hours."]}}